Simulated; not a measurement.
{"formula": "Sr3CuIrO6", "space_group": "C2/c", "property": "surface energy and band edges", "of": {"face": "(1 1 -1)", "termination": "Sr, with Sr at 0.15 Å and 2 O at 0.33 Å beneath it as cut"}, "method": {"name": "r²SCAN on a slab, with HSE06 for the band edges that are marked so", "program": "dft", "known_error": "Magnets with a gap are untested, and on ten faces of other crystals ionisation energies were on average 0.8 eV too low in r²SCAN and 0.4 eV off in HSE06, and up to 1.7 and 1.1 too low."}, "notes": ["The slab was started in the crystal's magnetic order, and no other was tried at the face.", "The moments are sizes, for each element's outermost atoms, however deep those lie. Each is within a sphere whose radius is about 0.4 of its atom's shortest bond, so a change in that bond at the face changes the value by that alone.", "The cut breaks 25.2 Sr–O (2.48 to 2.80 Å) bonds per nm², for the two new faces together.", "The slab's atoms weren't shaken in DFT, so any distortion that orders the orbitals at the face may have been missed. In our tests with a U on six faces whose ions have a choice of orbitals, shaking lowered two surface energies, by 12 and 23%.", "The slab is bare and stoichiometric. A learned potential (PET-OMat) chose its cut and starting positions, from which r²SCAN relaxed it, with its middle held. A reconstruction may have been missed.", "The values leave out spin–orbit coupling.", "The remaining notes are on the crystal's structure and ground state.", "The magnetic orders were compared without spin–orbit coupling, which is strong on Ir, and can change which is lowest.", "r²SCAN can choose the wrong magnetic order, or give one to a crystal that really has none."], "caution": "The crystal's structure or ground state is in some doubt; see the notes after the results.", "values": {"surface_energy_J_per_m2": 1.03, "ionisation_energy_eV": 2.29, "electron_affinity_eV": 1.95, "ionisation_energy_hse06_eV": 3.07, "electron_affinity_hse06_eV": 1.45, "gap_at_face_eV": 0.34, "tensile_surface_stress_averaged_over_directions_N_per_m": 1.1, "outer_atoms_move_out_from_slab_middle_A": {"Sr": -0.25}, "moment_within_spheres_of_topmost_atoms_μB": {"Cu": 0.58, "Ir": 0.46}, "their_moment_within_spheres_in_the_crystal_μB": {"Cu": 0.59, "Ir": 0.46}}, "structure": {"cell": {"a": 9.299, "b": 9.75, "c": 6.697, "beta": 91.29}, "sites": [["Sr", "4e", 0, 0.1033, 0.25], ["Sr", "8f", 0.1858, 0.4239, 0.3762], ["Cu", "4e", 0, 0.6875, 0.25], ["Ir", "4c", 0.25, 0.25, 0], ["O", "8f", 0.057, 0.3412, 0.0353], ["O", "8f", 0.1463, 0.0757, 0.9298], ["O", "8f", 0.2109, 0.3178, 0.7159]], "relaxed_in": "r²SCAN", "starting_structure": "a measured one from the Crystallography Open Database", "slab": {"atoms": 110, "thickness_A": 23.9, "surface_cell": {"a": 6.74, "b": 9.42, "gamma": 92.6}}}, "ground_state": {"method": "r²SCAN", "program": "dft", "energy_above_hull_meV_per_atom": 0, "magnetic_order": "antiferromagnetic"}, "notes_on_the_results": {"notes": ["The remaining notes are on the crystal's structure and ground state.", "Without a U, the gap in r²SCAN of a compound with moments on an open d shell can be several times too narrow."]}, "run_times": {"this_property": ["The learned potential PET-OMat, first guess at the structure, which DFT may not use (22 atoms): 11 s on 4 vCPUs (Intel Xeon).", "The learned potential PET-OMat, screening and relaxations of candidate slabs, 3 runs (at most 96 atoms): from 83 s (1 face) to 12 min (15 faces) on 16 vCPUs (AMD EPYC), summing to 19 min.", "r²SCAN relaxation in a fixed cell, 8 runs (spin-polarised, cell with vacuum): from 2.7 min (44 atoms, 16 k-points, 7 steps) to 7.2 min (110 atoms, 12 k-points, 4 steps) on 16 vCPUs (AMD EPYC), summing to 35 min.", "r²SCAN single point, 17 runs (spin-polarised): from 49 s (22 atoms, 120 k-points) to 8.3 min (110 atoms, 20 k-points, cell with vacuum) on 16 vCPUs (AMD EPYC), summing to 49 min.", "r²SCAN single point with band energies, 6 runs (spin-polarised): from 14 s (22 atoms, 3×3×3 k-mesh, bands at 1 k-point) to 11 min (110 atoms, 20 k-points, bands at 17 k-points, cell with vacuum) on 16 vCPUs (AMD EPYC), summing to 33 min.", "HSE06 single point with band energies (22 atoms, 3×3×3 k-mesh, bands at 1 k-point, spin-polarised): 68 s on 16 vCPUs (AMD EPYC).", "HSE06 single point, 4 runs (spin-polarised, cell with vacuum): from 4.5 min (44 atoms, 9 k-points) to 11 min (66 atoms, 6 k-points) on 16 vCPUs (AMD EPYC), summing to 32 min.", "Together these used 45 vCPU-hours.", "These runs were for 4 cuts of its faces together."]}}